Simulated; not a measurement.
{"material": "amorphous Ge₇₃Si₁₁Zn₁₀Ti₆ oxide", "nominal_atomic_percent": {"Ge": 25.17, "O": 65.52, "Si": 3.79, "Ti": 2.07, "Zn": 3.45}, "how_its_cells_were_made": "The learned potential PET-MAD-S 1.6 cooled 6 melts of about 100 atoms (starting temperature 3200 to 3900 K) at 71 to 85 K/ps, with its pressure corrected to DFT's, to 45% of their starting temperature, and then to 300 K in a few ps. VASP, in r²SCAN+rVV10 without spin, then relaxed each glass's atoms and volume at 0 K. Springs kept the hot anions from pairing. So fast a quench leaves more disorder than a real glass has, and the composition may really crystallise or unmix.", "cell": "Number 5 of 6. One cell's values scatter about the glass's.", "atoms_in_the_cell": {"Ge": 25, "O": 65, "Si": 4, "Ti": 2, "Zn": 3}, "structure": {"method": "A learned potential's quench, last relaxed in r²SCAN+rVV10 by our DFT code.", "cubic_cell_side_angstrom": 11.561, "positions_angstrom": {"Ge": [[10.87, 2.04, 0.26], [10.28, 2.23, 3.33], [8.55, 0.19, 11.14], [3.5, 4.88, 9.92], [3.94, 10.22, 2.12], [1.27, 3.0, 2.05], [4.53, 8.67, 11.21], [8.75, 6.27, 10.41], [4.48, 1.1, 7.01], [3.96, 5.38, 4.26], [6.54, 6.37, 5.58], [7.24, 0.3, 8.36], [3.94, 1.59, 2.54], [5.68, 11.46, 4.44], [1.99, 7.64, 10.21], [4.53, 4.24, 6.86], [10.42, 9.39, 4.4], [6.69, 4.63, 3.11], [6.91, 2.15, 1.45], [8.32, 11.25, 3.68], [7.44, 9.07, 9.84], [11.17, 4.04, 5.49], [1.09, 1.61, 7.24], [0.45, 6.83, 4.12], [0.67, 3.68, 9.69]], "O": [[7.22, 10.04, 8.33], [7.48, 5.67, 4.27], [2.12, 4.04, 10.6], [4.91, 10.03, 0.69], [0.46, 10.04, 4.39], [3.04, 6.5, 9.38], [1.8, 7.54, 5.0], [10.27, 4.89, 6.7], [7.26, 7.64, 6.41], [9.69, 6.38, 0.26], [9.24, 9.82, 3.16], [3.89, 4.01, 8.46], [0.54, 5.15, 4.54], [0.67, 7.19, 2.44], [7.48, 3.1, 2.84], [10.26, 0.54, 11.14], [11.42, 0.37, 6.93], [7.11, 5.75, 10.64], [9.62, 0.77, 4.03], [10.7, 7.28, 7.73], [10.32, 9.95, 8.41], [0.45, 8.27, 9.72], [7.9, 0.77, 1.07], [6.86, 0.56, 3.21], [2.96, 8.83, 2.59], [5.31, 11.39, 6.16], [5.08, 10.04, 3.49], [0.81, 2.94, 6.17], [5.97, 5.22, 6.77], [4.76, 4.72, 11.09], [4.08, 7.33, 0.68], [0.4, 5.11, 8.72], [9.37, 5.34, 9.07], [0.97, 1.83, 0.73], [5.15, 4.19, 3.85], [0.61, 4.51, 1.68], [6.31, 5.4, 1.59], [9.71, 10.01, 5.95], [10.82, 3.38, 10.69], [5.61, 0.95, 8.4], [4.46, 1.17, 4.14], [8.57, 7.83, 9.55], [3.0, 5.88, 2.93], [8.74, 0.4, 7.37], [7.0, 3.31, 0.12], [0.46, 2.19, 3.42], [3.03, 9.05, 10.38], [0.88, 2.15, 8.87], [3.28, 4.89, 5.78], [4.94, 2.64, 6.35], [8.11, 10.07, 11.1], [3.27, 9.78, 5.59], [4.98, 6.86, 4.68], [7.29, 10.57, 4.98], [1.53, 6.88, 0.16], [9.87, 2.5, 1.64], [2.72, 0.92, 7.14], [5.86, 8.42, 10.14], [2.95, 3.0, 2.51], [10.5, 7.65, 4.59], [0.95, 9.16, 7.3], [3.05, 0.13, 2.04], [7.78, 1.02, 9.83], [9.86, 3.43, 4.52], [5.2, 1.81, 1.37]], "Si": [[10.1, 11.05, 7.2], [11.35, 8.65, 8.3], [10.56, 5.69, 8.06], [6.29, 4.78, 0.07]], "Ti": [[1.63, 9.26, 5.62], [2.55, 7.17, 1.76]], "Zn": [[11.36, 6.01, 0.92], [4.12, 8.55, 4.47], [7.72, 9.4, 6.42]]}}, "density": {"method": "The volume that VASP's r²SCAN+rVV10 gave after the learned potential's quench.", "known_error": "It was 4% from the measured density (root mean square) in 45 oxide glasses and dense films.", "g_per_cm3": 3.5}, "thermal_conductivity": {"method": "Calculated by the harmonic theory of Allen and Feldman, in r²SCAN+rVV10 without spin, by our plane-wave PAW DFT code. That relaxed the cell's atoms again at its volume, to 0.003 eV/Å, and found its force constants by perturbation theory, at 500 eV and Γ. They were interpolated to 4×4×4 wavevectors, with the long-ranged forces of the Born charges. A mode's diffusivity sums its couplings to the others by the heat flux, and we gave that sum's delta function a Gaussian's standard deviation of 1.1 meV, which is four spacings of the lower half of the modes. The modes have Bose–Einstein statistics, and the structure is frozen at every temperature. Anharmonicity, the long free paths of sound waves, any electrons' heat and a film's interfaces are left out.", "known_error": "It usually reads low, and it failed its check on films. For about 55 bulk oxide glasses at room temperature, it gave a median 0.8 of the measured value, and 0.65 to 1.1 for eight in ten. About a quarter of those were measured as diffusivities, which we multiplied by our own heat capacities. For 19 oxide and nitride films the median was 0.8 too, but that range was 0.5 to 1.6, and it predicted the changes between one laboratory's films no better than assuming none. In–Zn and In–Ga–Zn oxides read 0.45 to 0.75, and no oxide of Hf or Zr could be checked. Other temperatures are nearly unchecked, and the cold values can be much lower still, as Si₃N₄'s was at 100 K.", "at_300_k_w_per_m_k": 0.572, "along_x_y_and_z_at_300_k_w_per_m_k": [0.586, 0.58, 0.551], "by_temperature_w_per_m_k": {"100 K": 0.366, "150 K": 0.455, "200 K": 0.508, "250 K": 0.545, "300 K": 0.572, "400 K": 0.609, "500 K": 0.631, "600 K": 0.646}}, "dielectric_response": {"method": "Perturbation theory in r²SCAN+rVV10 by our DFT code, on a shifted 2×2×2 mesh, with the ions' part from the harmonic modes at Γ. One soft mode can dominate that part in a cell.", "known_error": "These weren't themselves checked against measurements. In 356 oxide cells both constants were a median 2% above those of a method in VASP, whose static constant erred by about 25% against measured oxides. That one was 1.6 to 1.8 times too high for five of nine films with much La or Zr, and only 0.4 to 0.6 of the four highest measured constants, those of Nb₂O₅, SrTa₂O₆, LaLuO₃ and a bismuth borate.", "electronic_dielectric_constant": 2.68, "static_dielectric_constant": 6.22, "mean_born_charges_e": {"Ge": 3.3, "O": -1.69, "Si": 3.44, "Ti": 3.74, "Zn": 2.1}}, "run_times": ["r²SCAN+rVV10 relaxation, perturbation theory with a field and Allen–Feldman sums in our DFT code (99 atoms): 647 s on 16 vCPUs (AMD EPYC)."]}